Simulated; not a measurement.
{"series": "Responses to fields and strains: Hf0.5Zr0.5O2 with 2 Si on cation sites, in a cell of 32 formula units, as a (001) film", "what_changes": "the strain", "about": "These values are gathered from the members' own records, and the series may have further members that aren't given here. A pair of members is compared in the methods that have both. The methods disagree on it if two put it in opposite orders, each by more than any stated margin, and it's otherwise too close to tell if one is within that margin. Signs are counted likewise. A percentage is null where the mean size is within the margin. Agreement between methods doesn't show that they're right.", "quantities": [{"quantity": "the polar phase's static permittivity normal to the film", "methods_and_checks": ["DFT, for one domain at 0 K, from structures that the learned potential PET-MAD proposed. Each functional has its own relaxations. Against measurements, the static permittivity of stress-free cells in r²SCAN+rVV10 had errors of −31 to +145% (8 values) in HfO2 and its alloys and −11 to +27% (6 values) in ZrO2 and its alloys."], "members": [{"member": "-3%", "r²SCAN+rVV10": 24.5, "r²SCAN": 25.3, "PBEsol": 25.3, "LDA": 23.7}, {"member": "-2%", "r²SCAN+rVV10": 28.7, "r²SCAN": 29.0, "PBEsol": 31.3, "LDA": 28.8}, {"member": "-1%", "note": "No value in r²SCAN+rVV10. It distorted past our own limits for counting it as that phase, or changed its variant."}, {"member": "0%", "note": "No value in r²SCAN+rVV10. It distorted past our own limits for counting it as that phase, or changed its variant."}, {"member": "1%", "note": "No value in r²SCAN+rVV10. It distorted past our own limits for counting it as that phase, or changed its variant."}, {"member": "2%", "note": "No value in r²SCAN+rVV10. It distorted past our own limits for counting it as that phase, or changed its variant."}, {"member": "3%", "note": "No value in r²SCAN+rVV10. It relaxed to a structure nearer to the monoclinic phase."}], "agreement": {"margin": 0.3, "all methods": {"on_each_member's_sign": {"agree": 2, "disagree": 0}, "on_each_pair's_order": {"agree": 1, "disagree": 0}}, "r²SCAN against r²SCAN+rVV10": {"on_each_member's_sign": {"agree": 2, "disagree": 0}, "on_each_pair's_order": {"agree": 1, "disagree": 0}, "mean_difference": 0.55, "mean_absolute_difference_as_percent_of_the_mean_size": 2.1, "mean_absolute_difference_in_changes_between_members_as_percent_of_their_mean_size": 11.9}, "PBEsol against r²SCAN+rVV10": {"on_each_member's_sign": {"agree": 2, "disagree": 0}, "on_each_pair's_order": {"agree": 1, "disagree": 0}, "mean_difference": 1.7, "mean_absolute_difference_as_percent_of_the_mean_size": 6.4, "mean_absolute_difference_in_changes_between_members_as_percent_of_their_mean_size": 42.9}, "LDA against r²SCAN+rVV10": {"on_each_member's_sign": {"agree": 2, "disagree": 0}, "on_each_pair's_order": {"agree": 1, "disagree": 0}, "mean_difference": -0.35, "mean_absolute_difference_as_percent_of_the_mean_size": 1.7, "mean_absolute_difference_in_changes_between_members_as_percent_of_their_mean_size": 21.4}}}, {"quantity": "the polar phase's e33, in C/m²", "methods_and_checks": ["DFT, for one domain at 0 K, from structures that the learned potential PET-MAD proposed. Each functional has its own relaxations. Signs are for an axis along the polarisation, as counted from the fluorite structure. This quantity wasn't checked against measurements in HfO2 or ZrO2."], "members": [{"member": "-3%", "r²SCAN+rVV10": -0.09, "r²SCAN": 0.15, "PBEsol": 0.0, "LDA": -0.37}, {"member": "-2%", "r²SCAN+rVV10": -1.21, "r²SCAN": -1.14, "PBEsol": -1.41, "LDA": -1.49}, {"member": "-1%", "note": "No value in r²SCAN+rVV10. It distorted past our own limits for counting it as that phase, or changed its variant."}, {"member": "0%", "note": "No value in r²SCAN+rVV10. It distorted past our own limits for counting it as that phase, or changed its variant."}, {"member": "1%", "note": "No value in r²SCAN+rVV10. It distorted past our own limits for counting it as that phase, or changed its variant."}, {"member": "2%", "note": "No value in r²SCAN+rVV10. It distorted past our own limits for counting it as that phase, or changed its variant."}, {"member": "3%", "note": "No value in r²SCAN+rVV10. It relaxed to a structure nearer to the monoclinic phase."}], "agreement": {"margin": 0.015, "all methods": {"on_each_member's_sign": {"agree": 1, "disagree": 1}, "on_each_pair's_order": {"agree": 1, "disagree": 0}}, "r²SCAN against r²SCAN+rVV10": {"on_each_member's_sign": {"agree": 1, "disagree": 1}, "on_each_pair's_order": {"agree": 1, "disagree": 0}, "mean_difference": 0.155, "mean_absolute_difference_as_percent_of_the_mean_size": 23.8, "mean_absolute_difference_in_changes_between_members_as_percent_of_their_mean_size": 15.2}, "PBEsol against r²SCAN+rVV10": {"on_each_member's_sign": {"agree": 1, "disagree": 0, "too_close_to_tell": 1}, "on_each_pair's_order": {"agree": 1, "disagree": 0}, "mean_difference": -0.055, "mean_absolute_difference_as_percent_of_the_mean_size": 22.3, "mean_absolute_difference_in_changes_between_members_as_percent_of_their_mean_size": 25.9}, "LDA against r²SCAN+rVV10": {"on_each_member's_sign": {"agree": 2, "disagree": 0}, "on_each_pair's_order": {"agree": 1, "disagree": 0}, "mean_difference": -0.28, "mean_absolute_difference_as_percent_of_the_mean_size": 43.1, "mean_absolute_difference_in_changes_between_members_as_percent_of_their_mean_size": 0.0}}}, {"quantity": "the polar phase's d33 with its plane clamped, in pm/V", "methods_and_checks": ["DFT, for one domain at 0 K, from structures that the learned potential PET-MAD proposed. Each functional has its own relaxations. Signs are for an axis along the polarisation, as counted from the fluorite structure. This quantity wasn't checked against measurements in HfO2 or ZrO2."], "members": [{"member": "-3%", "r²SCAN+rVV10": -0.23, "r²SCAN": 0.42, "PBEsol": 0.01, "LDA": -0.96}, {"member": "-2%", "note": "Its own record lists a doubt. The polar phase's softest strain has a modulus of 47 GPa in r²SCAN+rVV10, 43 GPa in r²SCAN, 70 GPa in PBEsol and 85 GPa in LDA, so the constants d that involve it are uncertain.", "r²SCAN+rVV10": -3.37, "r²SCAN": -3.07, "PBEsol": -3.55, "LDA": -3.52}, {"member": "-1%", "note": "No value in r²SCAN+rVV10. It distorted past our own limits for counting it as that phase, or changed its variant."}, {"member": "0%", "note": "No value in r²SCAN+rVV10. It distorted past our own limits for counting it as that phase, or changed its variant."}, {"member": "1%", "note": "No value in r²SCAN+rVV10. It distorted past our own limits for counting it as that phase, or changed its variant."}, {"member": "2%", "note": "No value in r²SCAN+rVV10. It distorted past our own limits for counting it as that phase, or changed its variant."}, {"member": "3%", "note": "No value in r²SCAN+rVV10. It relaxed to a structure nearer to the monoclinic phase."}], "agreement": {"margin": 0.05, "all methods": {"on_each_member's_sign": {"agree": 1, "disagree": 1}, "on_each_pair's_order": {"agree": 1, "disagree": 0}}, "r²SCAN against r²SCAN+rVV10": {"on_each_member's_sign": {"agree": 1, "disagree": 1}, "on_each_pair's_order": {"agree": 1, "disagree": 0}, "mean_difference": 0.475, "mean_absolute_difference_as_percent_of_the_mean_size": 26.4, "mean_absolute_difference_in_changes_between_members_as_percent_of_their_mean_size": 11.1}, "PBEsol against r²SCAN+rVV10": {"on_each_member's_sign": {"agree": 1, "disagree": 0, "too_close_to_tell": 1}, "on_each_pair's_order": {"agree": 1, "disagree": 0}, "mean_difference": 0.03, "mean_absolute_difference_as_percent_of_the_mean_size": 11.7, "mean_absolute_difference_in_changes_between_members_as_percent_of_their_mean_size": 13.4}, "LDA against r²SCAN+rVV10": {"on_each_member's_sign": {"agree": 2, "disagree": 0}, "on_each_pair's_order": {"agree": 1, "disagree": 0}, "mean_difference": -0.44, "mean_absolute_difference_as_percent_of_the_mean_size": 24.4, "mean_absolute_difference_in_changes_between_members_as_percent_of_their_mean_size": 18.5}}}, {"quantity": "the tetragonal phase's static permittivity normal to the film, with its fourfold axis along the film's normal", "methods_and_checks": ["DFT, for one domain at 0 K, from structures that the learned potential PET-MAD proposed. Each functional has its own relaxations. Against measurements, the static permittivity of stress-free cells in r²SCAN+rVV10 had errors of −31 to +145% (8 values) in HfO2 and its alloys and −11 to +27% (6 values) in ZrO2 and its alloys."], "members": [{"member": "-3%", "note": "In every method the tetragonal cell has distorted with the cell's own period, and only 37 to 53% of the Hf and Zr that could have eight bonds keep them. That can halve its permittivity.", "r²SCAN+rVV10": 19.2, "r²SCAN": 19.7, "PBEsol": 20.3, "LDA": 19.4}, {"member": "-2%", "note": "In every method the tetragonal cell has distorted with the cell's own period, and only 27 to 43% of the Hf and Zr that could have eight bonds keep them. That can halve its permittivity.", "r²SCAN+rVV10": 20.0, "r²SCAN": 20.6, "PBEsol": 20.9, "LDA": 20.2}], "agreement": {"margin": 0.2, "all methods": {"on_each_member's_sign": {"agree": 2, "disagree": 0}, "on_each_pair's_order": {"agree": 1, "disagree": 0}}, "r²SCAN against r²SCAN+rVV10": {"on_each_member's_sign": {"agree": 2, "disagree": 0}, "on_each_pair's_order": {"agree": 1, "disagree": 0}, "mean_difference": 0.55, "mean_absolute_difference_as_percent_of_the_mean_size": 2.8, "mean_absolute_difference_in_changes_between_members_as_percent_of_their_mean_size": 12.5}, "PBEsol against r²SCAN+rVV10": {"on_each_member's_sign": {"agree": 2, "disagree": 0}, "on_each_pair's_order": {"agree": 1, "disagree": 0}, "mean_difference": 1.0, "mean_absolute_difference_as_percent_of_the_mean_size": 5.1, "mean_absolute_difference_in_changes_between_members_as_percent_of_their_mean_size": 25.0}, "LDA against r²SCAN+rVV10": {"on_each_member's_sign": {"agree": 2, "disagree": 0}, "on_each_pair's_order": {"agree": 1, "disagree": 0}, "mean_difference": 0.2, "mean_absolute_difference_as_percent_of_the_mean_size": 1.0, "mean_absolute_difference_in_changes_between_members_as_percent_of_their_mean_size": 0.0}}}, {"quantity": "the monoclinic phase's static permittivity normal to the film, with its long axis (when stress-free) along the film's normal and its twofold axis in the film's plane", "methods_and_checks": ["DFT, for one domain at 0 K, from structures that the learned potential PET-MAD proposed. Each functional has its own relaxations. Against measurements, the static permittivity of stress-free cells in r²SCAN+rVV10 had errors of −31 to +145% (8 values) in HfO2 and its alloys and −11 to +27% (6 values) in ZrO2 and its alloys."], "members": [{"member": "-3%", "note": "In every method the monoclinic cell lies 34 to 37% of the way from the pure phase to the tetragonal phase, so its permittivity can be far from an undistorted one's.", "r²SCAN+rVV10": 17.8, "r²SCAN": 18.3, "PBEsol": 18.1, "LDA": 17.1}, {"member": "-2%", "note": "In every method the monoclinic cell lies 30 to 33% of the way from the pure phase to the tetragonal phase, so its permittivity can be far from an undistorted one's.", "r²SCAN+rVV10": 17.3, "r²SCAN": 17.4, "PBEsol": 17.8, "LDA": 16.8}, {"member": "-1%", "note": "In every method the monoclinic cell lies 26 to 29% of the way from the pure phase to the tetragonal phase, so its permittivity can be far from an undistorted one's.", "r²SCAN+rVV10": 16.7, "r²SCAN": 17.0, "PBEsol": 17.7, "LDA": 16.6}], "agreement": {"margin": 0.2, "all methods": {"on_each_member's_sign": {"agree": 3, "disagree": 0}, "on_each_pair's_order": {"agree": 2, "disagree": 0, "too_close_to_tell": 1}}, "r²SCAN against r²SCAN+rVV10": {"on_each_member's_sign": {"agree": 3, "disagree": 0}, "on_each_pair's_order": {"agree": 3, "disagree": 0}, "mean_difference": 0.3, "mean_absolute_difference_as_percent_of_the_mean_size": 1.7, "mean_absolute_difference_in_changes_between_members_as_percent_of_their_mean_size": 36.4}, "PBEsol against r²SCAN+rVV10": {"on_each_member's_sign": {"agree": 3, "disagree": 0}, "on_each_pair's_order": {"agree": 2, "disagree": 0, "too_close_to_tell": 1}, "mean_difference": 0.6, "mean_absolute_difference_as_percent_of_the_mean_size": 3.5, "mean_absolute_difference_in_changes_between_members_as_percent_of_their_mean_size": 63.6}, "LDA against r²SCAN+rVV10": {"on_each_member's_sign": {"agree": 3, "disagree": 0}, "on_each_pair's_order": {"agree": 2, "disagree": 0, "too_close_to_tell": 1}, "mean_difference": -0.433, "mean_absolute_difference_as_percent_of_the_mean_size": 2.5, "mean_absolute_difference_in_changes_between_members_as_percent_of_their_mean_size": 54.5}}}, {"quantity": "the tetragonal phase's static permittivity normal to the film, with its fourfold axis in the film's plane", "methods_and_checks": ["DFT, for one domain at 0 K, from structures that the learned potential PET-MAD proposed. Each functional has its own relaxations. Against measurements, the static permittivity of stress-free cells in r²SCAN+rVV10 had errors of −31 to +145% (8 values) in HfO2 and its alloys and −11 to +27% (6 values) in ZrO2 and its alloys."], "members": [{"member": "-1%", "note": "In every method the tetragonal cell has distorted with the cell's own period, and only 47 to 53% of the Hf and Zr that could have eight bonds keep them. That can halve its permittivity.", "r²SCAN+rVV10": 33.6, "r²SCAN": 34.9, "PBEsol": 35.3, "LDA": 45.4}, {"member": "0%", "note": "In every method the tetragonal cell has distorted with the cell's own period, and only 43 to 47% of the Hf and Zr that could have eight bonds keep them. That can halve its permittivity. The tetragonal phase's ions don't respond linearly to fields of ±1 MV/cm in r²SCAN+rVV10, so its linear values may hold only for much smaller ones.", "r²SCAN+rVV10": 34.8, "r²SCAN": 35.7, "PBEsol": 36.7, "LDA": 36.0}, {"member": "1%", "note": "In every method the tetragonal cell has distorted with the cell's own period, and only 30 to 47% of the Hf and Zr that could have eight bonds keep them. That can halve its permittivity. The tetragonal phase's ions don't respond linearly to fields of ±1 MV/cm in r²SCAN+rVV10, so its linear values may hold only for much smaller ones.", "r²SCAN+rVV10": 36.3, "r²SCAN": 31.5, "PBEsol": 33.4, "LDA": 52.9}, {"member": "2%", "note": "In every method the tetragonal cell has distorted with the cell's own period, and only 3 to 10% of the Hf and Zr that could have eight bonds keep them. That can halve its permittivity.", "r²SCAN+rVV10": 28.8, "r²SCAN": 23.8, "PBEsol": 24.5, "LDA": 25.8}], "agreement": {"margin": 0.3, "all methods": {"on_each_member's_sign": {"agree": 4, "disagree": 0}, "on_each_pair's_order": {"agree": 3, "disagree": 3}}, "r²SCAN against r²SCAN+rVV10": {"on_each_member's_sign": {"agree": 4, "disagree": 0}, "on_each_pair's_order": {"agree": 4, "disagree": 2}, "mean_difference": -1.9, "mean_absolute_difference_as_percent_of_the_mean_size": 9.0, "mean_absolute_difference_in_changes_between_members_as_percent_of_their_mean_size": 103.8}, "PBEsol against r²SCAN+rVV10": {"on_each_member's_sign": {"agree": 4, "disagree": 0}, "on_each_pair's_order": {"agree": 4, "disagree": 2}, "mean_difference": -0.9, "mean_absolute_difference_as_percent_of_the_mean_size": 8.1, "mean_absolute_difference_in_changes_between_members_as_percent_of_their_mean_size": 97.9}, "LDA against r²SCAN+rVV10": {"on_each_member's_sign": {"agree": 4, "disagree": 0}, "on_each_pair's_order": {"agree": 5, "disagree": 1}, "mean_difference": 6.65, "mean_absolute_difference_as_percent_of_the_mean_size": 24.4, "mean_absolute_difference_in_changes_between_members_as_percent_of_their_mean_size": 292.8}}}, {"quantity": "the monoclinic phase's static permittivity normal to the film, with its long axis (when stress-free) in the film's plane and its twofold axis in the film's plane", "methods_and_checks": ["DFT, for one domain at 0 K, from structures that the learned potential PET-MAD proposed. Each functional has its own relaxations. Against measurements, the static permittivity of stress-free cells in r²SCAN+rVV10 had errors of −31 to +145% (8 values) in HfO2 and its alloys and −11 to +27% (6 values) in ZrO2 and its alloys."], "members": [{"member": "0%", "note": "In r²SCAN+rVV10 and r²SCAN the monoclinic cell lies 26 to 27% of the way from the pure phase to the tetragonal phase, so its permittivity can be far from an undistorted one's.", "r²SCAN+rVV10": 21.0, "r²SCAN": 21.1, "PBEsol": 21.7, "LDA": 20.7}, {"member": "1%", "r²SCAN+rVV10": 20.4, "r²SCAN": 20.8, "PBEsol": 21.3, "LDA": 20.4}, {"member": "2%", "r²SCAN+rVV10": 20.1, "r²SCAN": 20.6, "PBEsol": 21.0, "LDA": 20.0}, {"member": "3%", "r²SCAN+rVV10": 19.8, "r²SCAN": 20.3, "PBEsol": 20.7, "LDA": 19.7}], "agreement": {"margin": 0.2, "all methods": {"on_each_member's_sign": {"agree": 4, "disagree": 0}, "on_each_pair's_order": {"agree": 5, "disagree": 0, "too_close_to_tell": 1}}, "r²SCAN against r²SCAN+rVV10": {"on_each_member's_sign": {"agree": 4, "disagree": 0}, "on_each_pair's_order": {"agree": 5, "disagree": 0, "too_close_to_tell": 1}, "mean_difference": 0.375, "mean_absolute_difference_as_percent_of_the_mean_size": 1.8, "mean_absolute_difference_in_changes_between_members_as_percent_of_their_mean_size": 33.3}, "PBEsol against r²SCAN+rVV10": {"on_each_member's_sign": {"agree": 4, "disagree": 0}, "on_each_pair's_order": {"agree": 6, "disagree": 0}, "mean_difference": 0.85, "mean_absolute_difference_as_percent_of_the_mean_size": 4.2, "mean_absolute_difference_in_changes_between_members_as_percent_of_their_mean_size": 15.4}, "LDA against r²SCAN+rVV10": {"on_each_member's_sign": {"agree": 4, "disagree": 0}, "on_each_pair's_order": {"agree": 6, "disagree": 0}, "mean_difference": -0.125, "mean_absolute_difference_as_percent_of_the_mean_size": 0.6, "mean_absolute_difference_in_changes_between_members_as_percent_of_their_mean_size": 23.1}}}]}